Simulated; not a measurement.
{"material": "TaGe₂ on AlP(001)", "family": "semiconductors under one contact", "design": {"semiconductor": "AlP", "face": "(001)", "contact": "TaGe2"}, "name": "TaGe₂ on AlP(001)", "semiconductor": "AlP", "semiconductor_face": "(001)", "contact": "TaGe2", "contact_structure": "CrSi₂ type", "contact_space_group": "P6_222", "spin": "none, so any magnetic order is left out", "terminating_element": null, "segregated_element": null, "method": "Periodic cells of alternating semiconductor and contact, each with two interfaces and its own orientation of the contact, which takes the strain. The learned potential PET-MAD chose each cell's endings and arrangement. Our DFT code then relaxed all but the semiconductor's middle in r²SCAN (PAW, 480 eV). A barrier joins r²SCAN's Fermi level to the bulk's HSE06 band edges through the electrostatic potential in that middle, with spin–orbit coupling in the valence edge. It and the interface energy are means of the cell's two interfaces. The interface energy is against the bulk semiconductor and the strained contact, whose strain energy is the learned potential's, at the chemical potentials given, which are in the middle of any range that is left free, and against the pure element for any added atoms. That with no reservoir has each cell at the potentials that favour it least, of those that the two crystals allow. A relaxation has settled once its forces are under 0.12 eV/Å and the next step promises under 0.03 eV, or once they are under 0.35 eV/Å and two steps have gained under 0.03 eV.", "check_against_measurements": {"summary": "The calculated electron barriers were compared with 84 published values, for cleanly laid metals and a few silicides on 16 semiconductors, and their difference between two semiconductors under one contact was 0.42 eV off (root mean square), or 0.38 eV without two partly finished cases. Diamond, SiC, GaN and ZnO were then set aside, as their barriers had been 0.6 to 1.2 eV off in separate checks of changing the contact, and on the other eleven it was 0.30 eV off, against 0.58 eV for predicting none, with barriers that were 0.16 eV too low on average, and nearly 0.4 eV on ZnS, ZnTe and CdTe. The difference between two contacts on one III–V crystal was worse than predicting none, and so was that between two nitrides or other such compounds on Si or Ge. On Ge, counting a later comparison, six of the seven contacts that were calculated under 0.35 eV measure 0.49 to 0.60. The ordered alloys, InAs, GaSb, AlSb, AlP, BP, BAs, BeTe, CdSe, the polar faces of CdS, compound contacts on any of these but Si and Ge, hole barriers, interface energies and the effect of changing the face are unchecked.", "properties": {"electron barrier": {"bar": "missed, with an error in a change of 0.42 eV, against a bar of 0.40 and 1.50 for predicting no change, once two partly finished cases are counted", "least_change_taken_as_resolved": "0.45 eV"}}, "failed": {"a barrier's change between two contacts on one III–V crystal": "an error in a change of 0.22 eV, against a bar of 0.40 and 0.17 for predicting no change", "a barrier's change between two nitrides or other such compounds on Si or Ge": "an error in a change of 0.36 eV, against a bar of 0.40 and 0.26 for predicting no change"}}, "notes": ["with one cell, the barrier is that of the arrangement found, and another search could give a different one", "every interface is clean and at 0 K; the search lets the outer 3 to 4 Å of each crystal mix, which for a reactive metal can take up most or all of the contact, as that may be only 11 Å thick", "the search is short and can miss the lowest arrangement, and the barriers have no image lowering or band bending", "the k-mesh is shifted to leave out the zone's centre, so states at a band's very edge aren't sampled; a negative barrier means that the Fermi level lies in the band, and its size is rough", "VASP supplied the band edges' small steps from the k-mesh to the true extrema, and the spin–orbit shift"], "caution": "Some of these results are doubtful; see the notes after them.", "electron_barrier_eV": 0.58, "hole_barrier_eV": 1.68, "hse06_band_gap_eV": 2.26, "interface_energy_J_per_m2": 1.38, "interface_energy_with_no_reservoir_J_per_m2": 1.89, "values_are": "means over the cells", "cells_without_a_result": 0, "barrier_standard_error_eV": 0.14, "barrier_standard_error_is": "from the 0.14 eV by which such a contact's cells usually scatter", "chemical_potentials_against_the_elements_eV": {"Al": -0.75, "P": -0.75, "Ta": -0.3, "Ge": -0.15}, "cells": [{"contact_face": "(10-11)", "contact_strains_percent": [3.8, -3.3], "area_angstrom2": 119.8, "formula": "Al64Ge60P71Ta38", "electron_barrier_eV": 0.58, "hole_barrier_eV": 1.68, "interface_energy_J_per_m2": 1.38, "rough_electron_barriers_at_the_semiconductors_upper_and_lower_faces_from_the_field_in_its_middle_eV": [0.66, 0.49], "k_mesh": [2, 2, 1], "largest_force_eV_per_angstrom": 0.057, "relaxation_settled": true, "thickest_mixed_layer_angstrom": 0.8, "contact_atoms": 98, "contact_atoms_over_3.6_angstrom_from_the_semiconductors": 61, "structure_from_the_learned_potential": {"lattice_angstrom": [[7.738, 7.738, 0.0], [-7.738, 7.738, 0.0], [-3.308, 0.732, 36.814]], "species": ["Ge", "Ge", "Ge", "Ge", "Ge", "Ge", "Ge", "Ge", "Ge", "Ge", "Ge", "Ge", "Ta", "Ta", "Ta", "Ge", "Ge", "Ge", "Ta", "Ta", "Ta", "Ta", "Ta", "Ge", "Ta", "P", "Ge", "Ge", "P", "P", "Ta", "Ta", "P", "P", "P", "P", "P", "Al", "Al", "Al", "Al", "Al", "Al", "Al", "Al", "P", "P", "P", "P", "P", "P", "P", "P", "Al", "Al", "Al", "Al", "Al", "Al", "Al", "Al", "P", "P", "P", "P", "P", "P", "P", "P", "Al", "Al", "Al", "Al", "Al", "Al", "Al", "Al", "P", "P", "P", "P", "P", "P", "P", "P", "Al", "Al", "Al", "Al", "Al", "Al", "Al", "Al", "P", "P", "P", "P", "P", "P", "P", "P", "Al", "Al", "Al", "Al", "Al", "Al", "Al", "Al", "P", "P", "P", "P", "P", "P", "P", "P", "Al", "Al", "Al", "Al", "Al", "Al", "Al", "Al", "P", "P", "P", "P", "P", "P", "P", "P", "Al", "Al", "Al", "Al", "Al", "Al", "Al", "Al", "P", "P", "P", "P", "P", "P", "P", "P", "Al", "Al", "Al", "Al", "Al", "Al", "Al", "Al", "P", "P", "Ge", "P", "P", "P", "Ta", "Ge", "P", "Ge", "P", "Ta", "Ta", "Ta", "Ta", "Ta", "Ge", "Ge", "Ge", "Ta", "Ta", "Ta", "Ge", "Ge", "Ge", "Ge", "Ge", "Ge", "Ge", "Ge", "Ge", "Ge", "Ge", "Ge", "Ge", "Ge", "Ge", "Ta", "Ta", "Ta", "Ta", "Ta", "Ta", "Ta", "Ta", "Ta", "Ge", "Ge", "Ge", "Ge", "Ge", "Ge", "Ge", "Ge", "Ge", "Ge", "Ge", "Ge", "Ge", "Ge", "Ge", "Ge", "Ge", "Ge", "Ta", "Ta", "Ta", "Ta", "Ta", "Ta", "Ta", "Ta", "Ta", "Ge", "Ge", "Ge"], "cartesian_positions_angstrom": [[0.286, 11.263, -14.888], [2.846, 3.532, -14.909], [-2.367, 3.593, -14.785], [4.143, 9.074, -14.371], [4.174, 6.404, -14.281], [-1.02, 9.149, -14.29], [-1.016, 6.525, -14.21], [-6.299, 6.522, -14.143], [-6.267, 9.135, -14.193], [0.231, 4.245, -13.69], [2.792, 12.106, -13.429], [-2.264, 12.033, -13.463], [1.667, 9.753, -13.18], [-3.555, 9.816, -13.202], [-1.132, 2.058, -13.054], [1.483, 7.134, -13.087], [-3.825, 7.194, -13.107], [6.494, 7.139, -12.753], [0.192, 12.652, -12.486], [2.776, 4.881, -12.49], [-2.337, 5.2, -12.336], [3.978, 7.961, -12.05], [-0.9, 8.118, -11.95], [4.289, 10.614, -11.848], [-6.364, 8.171, -11.785], [-5.037, 10.304, -11.318], [0.366, 4.099, -11.231], [-1.793, 10.656, -11.114], [0.534, 10.077, -10.982], [-0.317, 1.923, -10.634], [-3.489, 8.234, -10.767], [1.716, 7.754, -10.522], [3.841, 5.959, -10.472], [0.203, 13.936, -10.369], [-0.421, 6.209, -10.366], [-3.761, 5.792, -10.212], [3.808, 9.409, -9.954], [5.873, 5.898, -9.097], [-5.731, 5.832, -8.94], [-5.245, 9.493, -9.014], [1.811, 9.903, -8.85], [5.853, 9.606, -8.828], [-2.017, 5.839, -8.706], [2.021, 5.678, -8.898], [-2.427, 9.722, -8.751], [1.853, 7.755, -7.632], [1.953, 3.728, -7.648], [-5.783, 7.734, -7.517], [-1.929, 7.81, -7.432], [-1.939, 11.714, -7.602], [-1.896, 3.828, -7.496], [5.836, 7.682, -7.513], [1.898, 11.71, -7.458], [0.026, -0.009, -6.146], [0.039, 3.848, -6.157], [-3.849, 3.865, -6.133], [-3.885, 7.74, -6.116], [3.877, 3.883, -6.178], [3.86, 7.741, -6.198], [0.001, 7.74, -6.13], [-0.061, 11.618, -6.136], [0.0, 1.935, -4.788], [0.0, 5.804, -4.788], [-3.869, 5.804, -4.788], [-3.869, 9.673, -4.788], [3.869, 5.804, -4.788], [3.869, 9.673, -4.788], [0.0, 9.673, -4.788], [0.0, 13.542, -4.788], [1.935, 13.542, -3.42], [1.935, 1.935, -3.42], [5.804, 9.673, -3.42], [-1.935, 5.804, -3.42], [-1.935, 9.673, -3.42], [-1.935, 13.542, -3.42], [1.935, 5.804, -3.42], [1.935, 9.673, -3.42], [-5.804, 7.738, -2.052], [1.935, 3.869, -2.052], [-1.935, 3.869, -2.052], [-1.935, 7.738, -2.052], [-1.935, 11.608, -2.052], [5.804, 7.738, -2.052], [1.935, 7.738, -2.052], [1.935, 11.608, -2.052], [-3.869, 3.869, -0.684], [-3.869, 7.738, -0.684], [0.0, 0.0, -0.684], [0.0, 3.869, -0.684], [0.0, 7.738, -0.684], [0.0, 11.608, -0.684], [3.869, 3.869, -0.684], [3.869, 7.738, -0.684], [-3.869, 5.804, 0.684], [-3.869, 9.673, 0.684], [0.0, 1.935, 0.684], [0.0, 5.804, 0.684], [0.0, 9.673, 0.684], [0.0, 13.542, 0.684], [3.869, 5.804, 0.684], [3.869, 9.673, 0.684], [5.804, 9.673, 2.052], [-1.935, 5.804, 2.052], [-5.804, 5.804, 2.052], [1.935, 1.935, 2.052], [1.935, 5.804, 2.052], [1.935, 9.673, 2.052], [-1.935, 9.673, 2.052], [5.804, 5.804, 2.052], [-1.935, 3.869, 3.42], [-1.935, 7.738, 3.42], [-5.804, 7.738, 3.42], [1.935, 3.869, 3.42], [1.935, 7.738, 3.42], [1.935, 11.608, 3.42], [-1.935, 11.608, 3.42], [5.804, 7.738, 3.42], [0.0, 0.0, 4.788], [0.0, 3.869, 4.788], [-3.869, 3.869, 4.788], [-3.869, 7.738, 4.788], [3.869, 3.869, 4.788], [3.869, 7.738, 4.788], [0.0, 7.738, 4.788], [0.0, 11.608, 4.788], [0.004, 1.946, 6.146], [0.019, 5.809, 6.183], [-3.878, 5.807, 6.129], [-3.844, 9.667, 6.184], [3.856, 5.799, 6.181], [3.841, 9.678, 6.192], [-0.012, 9.67, 6.175], [0.005, 13.529, 6.135], [-1.958, 5.764, 7.479], [-1.925, 1.971, 7.506], [-1.918, 13.44, 7.5], [-5.802, 5.85, 7.493], [-5.805, 9.642, 7.509], [-1.912, 9.687, 7.584], [1.892, 9.729, 7.575], [1.941, 5.845, 7.591], [5.964, 7.692, 8.719], [1.937, 3.84, 8.848], [-1.987, 7.663, 8.868], [1.889, 11.701, 8.87], [-5.822, 7.734, 8.93], [-2.006, 3.899, 8.949], [1.912, 7.827, 9.035], [-1.89, 11.583, 9.039], [4.115, 7.709, 10.06], [0.013, 3.929, 10.192], [3.813, 3.836, 10.281], [-3.88, 7.672, 10.288], [3.761, 11.578, 10.309], [-0.014, 15.366, 10.339], [-0.196, 7.503, 10.344], [0.064, 11.824, 10.466], [3.746, 5.891, 11.455], [0.703, 5.708, 11.651], [-0.646, 1.893, 11.646], [-3.863, 9.619, 11.684], [-4.278, 5.848, 11.729], [1.36, 10.291, 11.787], [2.019, 7.891, 11.967], [4.476, 9.284, 12.014], [-0.3, 13.692, 12.019], [-0.863, 9.116, 12.222], [-5.943, 9.088, 12.339], [3.294, 11.448, 12.99], [0.678, 3.648, 13.04], [4.72, 6.781, 13.481], [-5.744, 6.736, 13.5], [-0.4, 6.792, 13.592], [-1.868, 4.618, 13.768], [3.284, 4.552, 13.95], [0.772, 12.29, 14.063], [-1.786, 1.995, 14.148], [0.799, 9.719, 14.205], [-4.438, 9.685, 14.211], [-2.936, 7.55, 14.381], [7.301, 7.532, 14.548], [2.195, 7.481, 14.558], [-1.859, 10.4, 14.92], [-4.275, 5.328, 15.255], [0.865, 5.249, 15.28], [-1.819, 12.99, 15.24], [3.378, 10.4, 15.317], [0.776, 2.598, 15.362], [4.687, 8.232, 15.884], [-5.616, 8.162, 15.906], [-0.538, 8.302, 15.922], [0.788, 11.221, 16.495], [-1.804, 3.509, 16.397], [3.422, 3.484, 16.418], [-1.802, 6.09, 16.471], [3.369, 6.069, 16.516], [0.754, 13.811, 16.519], [2.083, 8.976, 17.116], [-0.542, 1.253, 17.161], [-3.068, 8.983, 17.091], [3.343, 11.933, 17.725], [0.758, 4.18, 17.74], [-1.819, 11.935, 17.669], [-4.349, 6.794, 17.718], [0.763, 6.789, 17.688], [5.944, 6.783, 17.687], [4.712, 9.76, 18.293], [-5.604, 9.77, 18.309], [-0.492, 9.772, 18.287], [-1.747, 7.537, 18.909], [3.389, 7.556, 18.943], [-6.915, 7.546, 18.934], [-1.786, 4.945, 18.894], [3.39, 4.967, 18.917], [0.823, 12.684, 18.934], [2.139, 10.464, 19.561], [-0.499, 2.746, 19.533], [-3.045, 10.491, 19.513], [-4.406, 5.706, 20.126], [0.786, 5.712, 20.092], [-1.787, 13.467, 20.117], [0.758, 8.312, 20.079], [5.922, 8.317, 20.189], [-4.373, 8.308, 20.141], [-3.103, 3.507, 20.733], [2.076, 3.522, 20.725], [-0.521, 11.268, 20.738], [-1.805, 6.42, 21.342], [3.351, 6.421, 21.339], [0.754, 14.184, 21.386], [-1.82, 9.03, 21.33], [3.376, 9.007, 21.486], [0.763, 1.305, 21.36]]}, "structure_relaxed_in_r2scan": {"lattice_angstrom": [[7.738, 7.738, 0.0], [-7.738, 7.738, 0.0], [-3.328, 0.654, 36.829]], "species": ["Ge", "Ge", "Ge", "Ge", "Ge", "Ge", "Ge", "Ge", "Ge", "Ge", "Ge", "Ge", "Ta", "Ta", "Ta", "Ge", "Ge", "Ge", "Ta", "Ta", "Ta", "Ta", "Ta", "Ge", "Ta", "P", "Ge", "Ge", "P", "P", "Ta", "Ta", "P", "P", "P", "P", "P", "Al", "Al", "Al", "Al", "Al", "Al", "Al", "Al", "P", "P", "P", "P", "P", "P", "P", "P", "Al", "Al", "Al", "Al", "Al", "Al", "Al", "Al", "P", "P", "P", "P", "P", "P", "P", "P", "Al", "Al", "Al", "Al", "Al", "Al", "Al", "Al", "P", "P", "P", "P", "P", "P", "P", "P", "Al", "Al", "Al", "Al", "Al", "Al", "Al", "Al", "P", "P", "P", "P", "P", "P", "P", "P", "Al", "Al", "Al", "Al", "Al", "Al", "Al", "Al", "P", "P", "P", "P", "P", "P", "P", "P", "Al", "Al", "Al", "Al", "Al", "Al", "Al", "Al", "P", "P", "P", "P", "P", "P", "P", "P", "Al", "Al", "Al", "Al", "Al", "Al", "Al", "Al", "P", "P", "P", "P", "P", "P", "P", "P", "Al", "Al", "Al", "Al", "Al", "Al", "Al", "Al", "P", "P", "Ge", "P", "P", "P", "Ta", "Ge", "P", "Ge", "P", "Ta", "Ta", "Ta", "Ta", "Ta", "Ge", "Ge", "Ge", "Ta", "Ta", "Ta", "Ge", "Ge", "Ge", "Ge", "Ge", "Ge", "Ge", "Ge", "Ge", "Ge", "Ge", "Ge", "Ge", "Ge", "Ge", "Ta", "Ta", "Ta", "Ta", "Ta", "Ta", "Ta", "Ta", "Ta", "Ge", "Ge", "Ge", "Ge", "Ge", "Ge", "Ge", "Ge", "Ge", "Ge", "Ge", "Ge", "Ge", "Ge", "Ge", "Ge", "Ge", "Ge", "Ta", "Ta", "Ta", "Ta", "Ta", "Ta", "Ta", "Ta", "Ta", "Ge", "Ge", "Ge"], "cartesian_positions_angstrom": [[0.304, 11.253, -14.898], [2.861, 3.534, -14.928], [-2.35, 3.559, -14.848], [4.158, 9.058, -14.381], [4.185, 6.399, -14.283], [-0.986, 9.148, -14.261], [-1.015, 6.526, -14.188], [-6.275, 6.517, -14.168], [-6.226, 9.146, -14.203], [0.201, 4.234, -13.693], [2.803, 12.104, -13.449], [-2.206, 12.03, -13.555], [1.683, 9.747, -13.168], [-3.519, 9.83, -13.209], [-1.095, 2.039, -13.041], [1.462, 7.09, -13.079], [-3.845, 7.204, -13.085], [6.491, 7.106, -12.826], [0.212, 12.672, -12.493], [2.809, 4.879, -12.526], [-2.398, 5.181, -12.396], [3.996, 7.966, -12.058], [-0.918, 8.074, -11.92], [4.288, 10.578, -11.892], [-6.393, 8.138, -11.797], [-5.004, 10.247, -11.339], [0.439, 4.142, -11.211], [-1.823, 10.544, -11.071], [0.522, 10.005, -10.962], [-0.246, 1.966, -10.613], [-3.485, 8.172, -10.728], [1.734, 7.735, -10.533], [3.825, 5.948, -10.47], [0.189, 13.953, -10.358], [-0.393, 6.23, -10.324], [-3.765, 5.738, -10.2], [3.82, 9.432, -9.961], [5.86, 5.901, -9.119], [-5.727, 5.835, -8.946], [-5.234, 9.468, -8.989], [1.808, 9.897, -8.854], [5.859, 9.635, -8.838], [-2.023, 5.853, -8.694], [1.95, 5.626, -8.957], [-2.451, 9.716, -8.698], [1.85, 7.738, -7.657], [1.963, 3.719, -7.64], [-5.812, 7.714, -7.499], [-1.942, 7.803, -7.402], [-1.938, 11.727, -7.591], [-1.893, 3.841, -7.485], [5.83, 7.691, -7.529], [1.898, 11.71, -7.459], [0.002, -0.013, -6.149], [0.047, 3.848, -6.163], [-3.855, 3.863, -6.143], [-3.906, 7.738, -6.119], [3.881, 3.893, -6.185], [3.849, 7.743, -6.223], [0.01, 7.742, -6.143], [-0.055, 11.618, -6.144], [0.0, 1.935, -4.788], [0.0, 5.804, -4.788], [-3.869, 5.804, -4.788], [-3.869, 9.673, -4.788], [3.869, 5.804, -4.788], [3.869, 9.673, -4.788], [0.0, 9.673, -4.788], [0.0, 13.542, -4.788], [1.935, 13.542, -3.42], [1.935, 1.935, -3.42], [5.804, 9.673, -3.42], [-1.935, 5.804, -3.42], [-1.935, 9.673, -3.42], [-1.935, 13.542, -3.42], [1.935, 5.804, -3.42], [1.935, 9.673, -3.42], [-5.804, 7.738, -2.052], [1.935, 3.869, -2.052], [-1.935, 3.869, -2.052], [-1.935, 7.738, -2.052], [-1.935, 11.608, -2.052], [5.804, 7.738, -2.052], [1.935, 7.738, -2.052], [1.935, 11.608, -2.052], [-3.869, 3.869, -0.684], [-3.869, 7.738, -0.684], [0.0, 0.0, -0.684], [0.0, 3.869, -0.684], [0.0, 7.738, -0.684], [0.0, 11.608, -0.684], [3.869, 3.869, -0.684], [3.869, 7.738, -0.684], [-3.869, 5.804, 0.684], [-3.869, 9.673, 0.684], [0.0, 1.935, 0.684], [0.0, 5.804, 0.684], [0.0, 9.673, 0.684], [0.0, 13.542, 0.684], [3.869, 5.804, 0.684], [3.869, 9.673, 0.684], [5.804, 9.673, 2.052], [-1.935, 5.804, 2.052], [-5.804, 5.804, 2.052], [1.935, 1.935, 2.052], [1.935, 5.804, 2.052], [1.935, 9.673, 2.052], [-1.935, 9.673, 2.052], [5.804, 5.804, 2.052], [-1.935, 3.869, 3.42], [-1.935, 7.738, 3.42], [-5.804, 7.738, 3.42], [1.935, 3.869, 3.42], [1.935, 7.738, 3.42], [1.935, 11.608, 3.42], [-1.935, 11.608, 3.42], [5.804, 7.738, 3.42], [0.0, 0.0, 4.788], [0.0, 3.869, 4.788], [-3.869, 3.869, 4.788], [-3.869, 7.738, 4.788], [3.869, 3.869, 4.788], [3.869, 7.738, 4.788], [0.0, 7.738, 4.788], [0.0, 11.608, 4.788], [0.005, 1.947, 6.143], [0.019, 5.809, 6.171], [-3.874, 5.81, 6.127], [-3.846, 9.671, 6.178], [3.856, 5.799, 6.17], [3.844, 9.681, 6.18], [-0.014, 9.674, 6.169], [0.007, 13.533, 6.133], [-1.951, 5.785, 7.484], [-1.927, 1.975, 7.507], [-1.921, 13.45, 7.502], [-5.796, 5.848, 7.499], [-5.804, 9.65, 7.515], [-1.917, 9.697, 7.587], [1.894, 9.744, 7.568], [1.938, 5.842, 7.585], [5.94, 7.701, 8.716], [1.943, 3.844, 8.858], [-1.989, 7.685, 8.87], [1.896, 11.709, 8.879], [-5.832, 7.74, 8.924], [-1.996, 3.91, 8.932], [1.897, 7.825, 8.987], [-1.877, 11.602, 9.028], [4.077, 7.763, 10.043], [0.006, 3.941, 10.185], [3.833, 3.874, 10.29], [-3.894, 7.7, 10.284], [3.778, 11.633, 10.314], [-0.034, 15.376, 10.323], [-0.162, 7.602, 10.305], [0.072, 11.836, 10.474], [3.768, 5.934, 11.447], [0.614, 5.756, 11.615], [-0.661, 1.892, 11.64], [-3.851, 9.644, 11.653], [-4.198, 5.882, 11.77], [1.364, 10.221, 11.741], [2.03, 7.851, 12.003], [4.431, 9.369, 11.968], [-0.28, 13.723, 12.016], [-0.846, 9.152, 12.258], [-5.921, 9.126, 12.342], [3.217, 11.48, 13.0], [0.672, 3.65, 13.028], [4.76, 6.779, 13.502], [-5.744, 6.762, 13.53], [-0.4, 6.76, 13.636], [-1.871, 4.62, 13.829], [3.311, 4.59, 14.029], [0.745, 12.313, 14.102], [-1.784, 2.002, 14.118], [0.849, 9.735, 14.221], [-4.404, 9.691, 14.198], [-2.946, 7.538, 14.439], [7.327, 7.578, 14.553], [2.169, 7.473, 14.579], [-1.824, 10.386, 14.98], [-4.31, 5.336, 15.268], [0.891, 5.242, 15.267], [-1.757, 13.012, 15.218], [3.388, 10.392, 15.299], [0.787, 2.606, 15.342], [4.691, 8.237, 15.884], [-5.61, 8.215, 15.937], [-0.49, 8.295, 15.934], [0.759, 11.207, 16.514], [-1.824, 3.483, 16.381], [3.401, 3.464, 16.438], [-1.79, 6.072, 16.477], [3.386, 6.063, 16.516], [0.77, 13.811, 16.488], [2.09, 8.983, 17.119], [-0.519, 1.244, 17.165], [-3.052, 8.962, 17.102], [3.356, 11.906, 17.714], [0.767, 4.148, 17.716], [-1.83, 11.891, 17.647], [-4.389, 6.785, 17.751], [0.737, 6.78, 17.703], [5.911, 6.767, 17.709], [4.714, 9.718, 18.287], [-5.608, 9.716, 18.301], [-0.473, 9.734, 18.292], [-1.727, 7.497, 18.907], [3.394, 7.528, 18.922], [-6.919, 7.502, 18.93], [-1.776, 4.92, 18.898], [3.4, 4.93, 18.923], [0.837, 12.663, 18.936], [2.146, 10.443, 19.567], [-0.488, 2.718, 19.543], [-3.039, 10.454, 19.529], [-4.426, 5.646, 20.129], [0.753, 5.641, 20.074], [-1.825, 13.393, 20.105], [0.775, 8.257, 20.099], [5.92, 8.266, 20.187], [-4.379, 8.263, 20.173], [-3.073, 3.445, 20.713], [2.103, 3.469, 20.725], [-0.483, 11.213, 20.738], [-1.824, 6.347, 21.349], [3.38, 6.363, 21.31], [0.743, 14.12, 21.401], [-1.832, 8.974, 21.358], [3.357, 8.957, 21.483], [0.745, 1.247, 21.364]]}}], "notes_on_the_results": {"notes": ["in cell 1 the two interfaces together are rich in the semiconductor's anions, as the search could choose among a face's endings and add atoms; a real contact with fewer to draw on could have another barrier", "the search could add or remove atoms at the chemical potentials given, as if from a reservoir, and the interface energy includes what that gained; had the two crystals been their only source, with pure elements left over, the same cells would give 1.89 J/m², or less if those elements reacted in turn"]}, "run_times": ["structure search with the learned potential PET-MAD (233 atoms): 1,102 s on 16 vCPUs (AMD EPYC).", "r²SCAN relaxation in our DFT code (233 atoms): 348 s on 16 vCPUs (AMD EPYC).", "r²SCAN single point in our DFT code (233 atoms): 988 s on 16 vCPUs (AMD EPYC)."]}